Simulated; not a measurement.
{"formula": "TmMn2", "space_group": "P6_3/mmc", "property": "electric field gradients and quadrupole couplings", "method": {"name": "r²SCAN", "program": "our DFT code", "known_error": "In our tests on 74 crystals, none a known magnet or with a U, 83 quadrupole couplings lay typically 10% from the measured ones, but small ones can be far off, and in four salts with nearly degenerate d orbitals Fe's Mössbauer splittings were mostly 1.6 to 3 times too large."}, "notes": ["The gradients are for atoms at rest. Vzz is the tensor's principal value of largest size. A coupling is the size of eQVzz/h, for the isotope's tabulated quadrupole moment Q (Stone, IAEA, INDC(NDS)-0833, 2021). A site's number counts its element's sites in the structure's order.", "In our tests on five metals of lanthanides with 4f in the core, each relaxed in both codes, our DFT code's and VASP's gradients at atoms other than the lanthanide and Pt differed by up to a quarter, and small ones and their asymmetries by more.", "Any hyperfine field from the 4f moments of Tm is left out.", "The remaining notes are on the crystal's structure and ground state.", "A real form can lie above another if it is made at high pressure or temperature. DFT can also misrank two forms, as r²SCAN puts rutile above anatase, and hcp Co above bcc.", "Tm is calculated as trivalent, with its 4f electrons held in the core, so their moment and levels are left out. Its PAW file is pslibrary's, regenerated with an added f projector that was set by agreement with VASP.", "r²SCAN can give a metal moments that are too large, or that the real one lacks, and can choose the wrong order.", "r²SCAN's large moments on Mn made several metals' volumes over 5% too large in our tests."], "caution": "The crystal's structure or ground state is in some doubt; see the notes after the results.", "structure": {"cell": {"a": 5.459, "c": 8.935}, "sites": [["Tm", "4f", "1/3", "2/3", 0.0622], ["Mn", "2a", 0, 0, 0], ["Mn", "6h", 0.832, 0.664, 0.25]], "relaxed_in": "r²SCAN", "starting_structure": "a calculated one from the Materials Project"}, "values": {"sites": {"Tm": {"Vzz_1e21_V_per_m2": null}, "Mn1": {"Vzz_1e21_V_per_m2": -1.79, "asymmetry": 0.22, "Vzz_axis": "along c", "isotope": "55Mn", "quadrupole_coupling_size_MHz": 14.3, "highest_NQR_line_MHz": 4.25}, "Mn2": {"Vzz_1e21_V_per_m2": -1.95, "asymmetry": 0.73, "Vzz_axis": "at right angles to c", "isotope": "55Mn", "quadrupole_coupling_size_MHz": 15.6, "highest_NQR_line_MHz": 4.3}}}, "ground_state": {"method": "r²SCAN", "program": "our DFT code", "energy_above_hull_meV_per_atom": 10, "magnetic_order_without_4f_moments": "antiferromagnetic"}, "notes_on_the_results": {"notes": ["In 10²¹ V/m², Vzz comes out as −3.9 (asymmetry 0.32) at Tm. That isn't given as a value, since the 4f electrons are frozen as a round shell, which leaves out their own gradient.", "By Löwdin's projections, Mn1's d orbitals hold 5.54 electrons, and dxy + dx²−y² − (dxz + dyz)/2 − dz² is −0.03, with z along the axis of Vzz; Mn2's d orbitals hold 5.52 electrons, and dxy + dx²−y² − (dxz + dyz)/2 − dz² is −0.06, with z along the axis of Vzz. These counts move charge from anions to cations, so they compare only between sites with like neighbours, and to about 0.03 electron. A positive imbalance makes Vzz more positive, but uneven p orbitals, which aren't counted, often outweigh it.", "The gradients are those of the magnetic state, whose order, uneven filling of the orbitals or slight distortion can give a site a gradient or an asymmetry that the structure's symmetry forbids. Where it makes a site's atoms differ, the largest is given. Vzz runs from −1.95 to −1.77 at Mn2. An NQR line leaves out the hyperfine field of that order, which would split it.", "The remaining notes are on the crystal's structure and ground state.", "The crystal lies 10 meV per atom above another structure of this formula, one built by analogy with a form of TmFe₂, in space group Fd-3m.", "A non-collinear magnetic order, of which none was calculated, is likely to be lower.", "In its magnetic order, a distortion strains the crystal by up to 0.5% and shifts atoms by up to 0.10 Å, which is averaged out in the structure that is given."]}, "run_times": {"this_property": ["Our DFT code, r²SCAN single point with electric field gradients, 2 runs (24 atoms, spin-polarised): 2.5 min (192 k-points) and 5.5 min (400 k-points) on 16 vCPUs (AMD EPYC).", "Our DFT code, r²SCAN single point (24 atoms, 300 k-points, spin-polarised): 5.9 min on 16 vCPUs (AMD EPYC).", "Together these used 3.7 vCPU-hours."]}}